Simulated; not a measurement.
{"material": "amorphous SiO₂/largely crystalline HfO₂ with an oxide layer of 50% Al and 50% P", "family": "dipole layers between amorphous silica and largely crystalline hafnia", "design": {"dopant": "P", "codopant": "Al", "share": 50}, "added_cations_1e14_per_cm2": {"Al": 3.63, "P": 3.63}, "method": "Learned potentials made this structure. NEP89 quenched the two films, and PET-MAD relaxed them, and then, with every mass set to 25 u, melted the middle of the stack at 5000 K, held it at 3200 K for 4.5 ps, cooled it to 1400 K in 9 ps and then to 100 K, and relaxed it. r²SCAN at 500 eV (PAW, Γ point, dipole correction) then relaxed it for up to 12 steps, towards 0.12 eV/Å. Atoms tagged 0 stayed where the potentials put them, and those tagged 2 moved as one body. The undoped stacks' and crystalline oxides' values were calculated beforehand in the DFT code, with the same PAW files. A threshold shift is the vacuum step of a blank, which is the same stack with a layer of HfO₂, less this stack's. In trials with P alone, no chain of bonds joined the silica to the hafnia in 3 of 16 cells. The shift of such a cell is that of two separate faces with the oxide between them, and not of a bonded gate stack.", "check_against_measurements": "This method missed its check: for six elements, differences between mean shifts were 0.32 V off, where 0.25 was allowed and predicting no change gives 0.44. That supports a large change's direction, and not its size. The other quantities are unchecked. Measured with Al alone, in other stacks: +40 mV for each 10¹⁴/cm² (Suarez-Segovia et al., IEEE Electron Device Letters), and +0.12 V for 0.56 nm of its oxide (Zheng et al., IEEE Transactions on Electron Devices, 2022). No measured shift was compared for P.", "limits": "There is no silicon channel, gate metal or fixed charge, and the layer was put at the interface by hand. The potentials have no explicit long-range electrostatics. PET-MAD's energies favour large dipoles more than r²SCAN's do, so it probably exaggerates differences between layers. The slab's free faces can set its gap. The melt's height is fixed by an assumed volume for each oxide, which the added thickness mostly repeats.", "note": "This is one small glass. Its step scatters from glass to glass by 0.6 to 1.2 V, depending on the layer, so only the mean of many is a prediction. A state's shares are as the DFT code divides it among the atoms, and another division would give other shares.", "zero_of_the_shifts": "The blank only adds HfO₂ to HfO₂, which should shift nothing, yet its vacuum step lies 0.26 ± 0.05 V from that of the stack with no layer, for an unknown cause. So the zero of these shifts is unsure by about that much, and those from the blank were mostly more negative than the measured ones. This layer's mean shift is negative from the blank and positive from the stack with no layer, so the calculation doesn't show which way it moves a threshold.", "threshold_shift_of_all_cells_V": {"mean": -0.025, "standard_error": 0.11, "cells": 124, "mean_from_the_stack_with_no_layer": 0.246}, "r2SCAN": {"vacuum_step_hafnia_less_silica_eV": 0.002, "slab_gap_eV": 4.213, "highest_filled_state_shares": {"Si": 0.0, "O": 0.95, "Hf": 0.04, "Al": 0.0, "P": 0.0}, "lowest_empty_state_shares": {"Si": 0.24, "O": 0.74, "Hf": 0.02, "Al": 0.0, "P": 0.0}, "threshold_shift_V": -1.545, "largest_force_left_eV_per_angstrom": 0.114, "dopants": {"Al": {"effective_coordination_number": 4.76, "oxygen_bond_angstrom": 1.842, "share_of_its_oxygens_on_Si": 0.12, "share_of_its_oxygens_on_Hf": 0.71}, "P": {"effective_coordination_number": 3.95, "oxygen_bond_angstrom": 1.536, "share_of_its_oxygens_on_Si": 0.06, "share_of_its_oxygens_on_Hf": 0.75}}, "Si_O_Si_bridges": 47, "oxygens_on_one_Si": 2, "O_O_bonds": 0}, "structure_from_the_learned_potentials": {"cell_angstrom": [10.5, 10.5, 29.0], "elements": "Si O Si Si Si O O O O Si O O Si O O O O O Si O O Si O O Si Si O Si O Si O O O O Si O O Si O Si O O O Si Si O Si Si Si O Si O O O Si O O O O O O O O Si O O O O O Si O O Hf O Hf O O O O O O Hf O O O Hf Hf O Hf O O Hf Hf Hf O O Hf O Hf O O Hf Hf Hf O Hf O O O Hf O O Hf Hf Hf O O O O O O Hf O O Hf O O O O O O O O O O Hf O O Hf Hf O O O O O Al O O O O O O O O Al P O P P O O Al O P O O O Al", "tags": "000010011100010000011100110110011101101110000110110000111001101111001000221212122212212122222111211121122122221122122121122111222221111112111111111111111111111111111111", "positions_angstrom": [[8.664, 9.329, 6.012], [10.185, 8.838, 5.951], [7.684, 6.596, 5.865], [7.259, 2.282, 8.291], [7.853, 8.903, 11.425], [2.057, 10.131, 5.933], [5.978, 1.662, 7.497], [2.363, 5.961, 10.903], [4.477, 7.363, 11.656], [2.778, 2.363, 8.868], [9.453, 3.037, 5.018], [3.985, 9.291, 7.408], [4.941, 5.082, 6.038], [10.093, 10.27, 9.347], [10.035, 4.465, 7.267], [1.264, 8.725, 7.997], [8.048, 9.364, 7.532], [1.68, 3.224, 8.064], [7.469, 8.053, 8.331], [3.642, 9.723, 12.379], [3.563, 7.312, 9.174], [2.064, 9.922, 12.012], [6.226, 5.941, 5.522], [8.746, 0.332, 5.401], [5.222, 4.326, 8.943], [3.857, 6.43, 10.506], [8.416, 2.32, 7.175], [9.175, 0.782, 10.253], [4.174, 3.121, 9.035], [5.539, 1.998, 5.951], [4.389, 0.881, 5.681], [0.246, 6.349, 12.215], [0.283, 7.731, 10.087], [7.909, 1.423, 9.486], [3.386, 0.126, 6.722], [2.208, 2.095, 10.335], [0.344, 5.102, 9.655], [2.026, 5.938, 5.885], [8.516, 10.373, 11.406], [4.831, 8.944, 11.574], [6.728, 3.706, 8.9], [6.88, 1.986, 5.028], [7.811, 8.13, 5.264], [4.512, 8.522, 8.709], [0.859, 4.606, 8.181], [10.126, 1.917, 10.897], [1.117, 2.152, 11.527], [1.22, 8.806, 6.375], [0.813, 6.314, 10.612], [4.927, 5.256, 10.238], [9.922, 4.499, 5.638], [8.8, 5.603, 5.243], [1.813, 5.718, 7.486], [5.887, 7.891, 8.19], [10.322, 7.847, 13.024], [2.47, 5.917, 13.669], [6.369, 9.07, 12.073], [4.932, 5.23, 7.642], [3.539, 5.602, 5.42], [1.936, 9.71, 10.396], [1.524, 0.874, 12.459], [0.9, 5.006, 5.122], [4.801, 9.448, 10.018], [0.759, 9.154, 9.438], [7.821, 8.205, 9.932], [8.846, 8.08, 12.426], [4.967, 3.49, 5.727], [1.839, 7.519, 5.632], [1.043, 8.829, 12.658], [8.409, 1.913, 5.604], [7.998, 6.759, 7.479], [3.024, 1.074, 7.966], [6.212, 5.211, 22.456], [7.323, 3.461, 22.166], [2.48, 5.204, 17.963], [10.044, 10.459, 21.968], [6.153, 3.608, 18.583], [7.654, 1.712, 23.98], [6.041, 8.478, 16.684], [4.845, 1.708, 23.932], [10.044, 3.454, 21.964], [3.547, 10.458, 23.555], [1.1, 3.671, 18.362], [2.075, 10.458, 22.163], [7.325, 10.463, 22.166], [7.337, 8.8, 18.056], [0.96, 1.708, 22.445], [3.576, 5.35, 19.737], [0.962, 8.708, 22.448], [2.403, 8.709, 23.977], [2.402, 1.711, 23.971], [8.799, 3.458, 23.553], [0.961, 5.207, 22.446], [10.112, 3.57, 19.834], [5.961, 1.807, 20.325], [7.264, 2.691, 16.442], [6.212, 8.712, 22.454], [8.595, 7.941, 19.602], [10.298, 6.951, 19.806], [6.885, 6.587, 18.2], [4.796, 10.461, 21.972], [1.75, 1.654, 18.622], [2.267, 8.418, 18.463], [8.799, 10.461, 23.555], [7.656, 5.21, 23.982], [9.337, 1.261, 16.473], [10.097, 1.709, 23.924], [4.846, 5.21, 23.93], [2.074, 6.958, 22.164], [6.209, 1.712, 22.455], [6.183, 10.228, 19.019], [1.172, 3.53, 12.314], [3.548, 6.958, 23.556], [3.545, 3.458, 23.555], [4.406, 0.051, 19.852], [10.042, 6.957, 21.964], [4.845, 8.708, 23.927], [1.096, 6.643, 18.23], [2.402, 5.208, 23.976], [6.02, 5.423, 20.422], [7.943, 0.214, 17.401], [8.801, 6.959, 23.556], [7.655, 8.715, 23.981], [0.647, 1.902, 20.308], [4.674, 3.574, 19.9], [2.748, 10.358, 18.592], [4.794, 6.959, 21.971], [10.097, 5.207, 23.921], [4.794, 3.459, 21.972], [2.074, 3.46, 22.159], [10.097, 8.704, 23.924], [9.031, 4.858, 16.383], [2.825, 5.06, 15.945], [6.13, 8.015, 20.193], [0.691, 5.21, 20.417], [6.839, 1.64, 18.402], [1.003, 8.501, 20.101], [7.324, 6.962, 22.171], [6.179, 3.828, 15.101], [7.61, 4.706, 17.825], [2.586, 1.728, 16.655], [8.648, 2.792, 18.625], [4.249, 6.959, 15.164], [8.706, 5.329, 19.551], [4.904, 1.324, 17.633], [7.326, 6.68, 19.992], [4.635, 2.571, 15.512], [3.777, 6.987, 17.814], [4.61, 4.74, 14.089], [10.367, 5.015, 14.368], [9.129, 8.263, 16.864], [9.819, 2.76, 15.185], [3.787, 3.503, 17.813], [9.867, 10.15, 15.362], [1.096, 4.989, 13.178], [9.289, 4.187, 15.028], [1.106, 8.767, 16.609], [3.561, 5.679, 14.721], [3.977, 2.264, 16.836], [10.271, 7.791, 14.648], [3.423, 1.919, 19.945], [5.247, 6.955, 16.698], [7.988, 4.165, 14.179], [10.236, 8.753, 15.95], [3.696, 8.516, 19.945], [6.085, 5.301, 16.325], [0.173, 0.919, 17.743], [4.618, 6.945, 20.15]]}, "structure_after_r2SCAN": {"cell_angstrom": [10.5, 10.5, 29.0], "elements": "Si O Si Si Si O O O O Si O O Si O O O O O Si O O Si O O Si Si O Si O Si O O O O Si O O Si O Si O O O Si Si O Si Si Si O Si O O O Si O O O O O O O O Si O O O O O Si O O Hf O Hf O O O O O O Hf O O O Hf Hf O Hf O O Hf Hf Hf O O Hf O Hf O O Hf Hf Hf O Hf O O O Hf O O Hf Hf Hf O O O O O O Hf O O Hf O O O O O O O O O O Hf O O Hf Hf O O O O O Al O O O O O O O O Al P O P P O O Al O P O O O Al", "tags": "000010011100010000011100110110011101101110000110110000111001101111001000221212122212212122222111211121122122221122122121122111222221111112111111111111111111111111111111", "positions_angstrom": [[8.664, 9.329, 6.012], [10.185, 8.838, 5.951], [7.684, 6.596, 5.865], [7.259, 2.282, 8.291], [7.833, 8.844, 11.438], [2.057, 10.131, 5.933], [5.978, 1.662, 7.497], [2.377, 5.904, 10.904], [4.448, 7.333, 11.66], [2.764, 2.348, 8.879], [9.453, 3.037, 5.018], [3.985, 9.291, 7.408], [4.941, 5.082, 6.038], [10.039, 10.118, 9.373], [10.035, 4.465, 7.267], [1.264, 8.725, 7.997], [8.048, 9.364, 7.532], [1.68, 3.224, 8.064], [7.469, 8.053, 8.331], [3.601, 9.656, 12.408], [3.57, 7.3, 9.167], [2.003, 9.766, 12.067], [6.226, 5.941, 5.522], [8.746, 0.332, 5.401], [5.213, 4.319, 8.945], [3.85, 6.409, 10.499], [8.416, 2.32, 7.175], [9.134, 0.685, 10.228], [4.149, 3.129, 9.055], [5.539, 1.998, 5.951], [4.389, 0.881, 5.681], [0.174, 6.141, 12.207], [0.278, 7.585, 10.085], [7.885, 1.358, 9.451], [3.386, 0.126, 6.722], [2.208, 1.947, 10.315], [0.346, 4.999, 9.667], [2.026, 5.938, 5.885], [8.464, 10.327, 11.413], [4.802, 8.909, 11.59], [6.72, 3.694, 8.903], [6.88, 1.986, 5.028], [7.811, 8.13, 5.264], [4.512, 8.522, 8.709], [0.859, 4.606, 8.181], [10.112, 1.817, 10.803], [1.086, 2.0, 11.482], [1.22, 8.806, 6.375], [0.815, 6.18, 10.651], [4.949, 5.26, 10.23], [9.922, 4.499, 5.638], [8.8, 5.603, 5.243], [1.813, 5.718, 7.486], [5.887, 7.891, 8.19], [10.282, 7.629, 13.014], [2.164, 5.428, 13.875], [6.346, 9.019, 12.084], [4.932, 5.23, 7.642], [3.539, 5.602, 5.42], [1.894, 9.547, 10.45], [1.419, 0.718, 12.438], [0.9, 5.006, 5.122], [4.784, 9.431, 10.033], [0.729, 9.028, 9.463], [7.806, 8.176, 9.93], [8.841, 7.992, 12.39], [4.967, 3.49, 5.727], [1.839, 7.519, 5.632], [1.021, 8.629, 12.729], [8.409, 1.913, 5.604], [7.998, 6.759, 7.479], [3.024, 1.074, 7.966], [5.84, 4.157, 22.424], [6.952, 2.407, 22.134], [2.122, 4.179, 18.032], [9.674, 9.404, 21.936], [5.862, 2.593, 18.597], [7.283, 0.658, 23.948], [5.834, 7.51, 16.639], [4.474, 0.654, 23.9], [9.672, 2.4, 21.932], [3.176, 9.404, 23.523], [0.791, 2.644, 18.337], [1.704, 9.403, 22.131], [6.954, 9.409, 22.134], [7.152, 7.9, 17.927], [0.589, 0.654, 22.413], [3.16, 4.235, 19.803], [0.59, 7.654, 22.415], [2.032, 7.655, 23.945], [2.031, 0.657, 23.939], [8.428, 2.404, 23.521], [0.59, 4.153, 22.414], [9.785, 2.525, 19.8], [5.641, 0.741, 20.278], [6.916, 1.833, 16.363], [5.841, 7.658, 22.422], [8.237, 6.94, 19.529], [9.917, 5.914, 19.79], [6.512, 5.623, 18.166], [4.424, 9.407, 21.94], [1.47, 0.622, 18.595], [1.927, 7.437, 18.554], [8.428, 9.406, 23.522], [7.285, 4.155, 23.95], [9.033, 0.565, 16.54], [9.726, 0.655, 23.892], [4.475, 4.156, 23.898], [1.703, 5.904, 22.132], [5.838, 0.657, 22.423], [5.871, 9.213, 18.9], [1.132, 3.389, 12.218], [3.177, 5.903, 23.524], [3.174, 2.404, 23.523], [4.125, -1.002, 19.85], [9.671, 5.903, 21.932], [4.474, 7.654, 23.895], [0.786, 5.673, 18.232], [2.031, 4.154, 23.944], [5.645, 4.427, 20.37], [7.657, -0.66, 17.29], [8.43, 5.905, 23.523], [7.284, 7.661, 23.949], [0.324, 0.882, 20.268], [4.343, 2.547, 19.881], [2.494, 9.347, 18.549], [4.423, 5.905, 21.939], [9.726, 4.152, 23.889], [4.423, 2.404, 21.94], [1.703, 2.406, 22.127], [9.726, 7.65, 23.891], [8.659, 4.059, 16.302], [2.444, 4.218, 16.003], [5.737, 7.044, 20.244], [0.323, 4.164, 20.366], [6.46, 0.635, 18.322], [0.602, 7.494, 20.096], [6.952, 5.908, 22.139], [5.791, 2.938, 15.027], [7.275, 3.714, 17.765], [2.255, 0.741, 16.598], [8.391, 1.813, 18.426], [3.975, 6.115, 15.436], [8.343, 4.324, 19.5], [4.612, 0.362, 17.47], [6.924, 5.721, 19.954], [4.245, 1.677, 15.406], [3.614, 5.964, 18.094], [4.206, 3.992, 14.135], [9.866, 4.333, 14.181], [8.887, 7.451, 16.729], [9.527, 2.024, 15.132], [3.471, 2.512, 17.764], [9.673, 9.458, 15.4], [0.755, 4.668, 13.257], [8.911, 3.412, 14.931], [0.853, 7.963, 16.694], [3.228, 4.934, 14.868], [3.638, 1.308, 16.742], [10.206, 7.22, 14.569], [3.13, 0.873, 19.919], [5.061, 5.977, 16.894], [7.594, 3.315, 14.115], [10.04, 8.059, 15.95], [3.291, 7.539, 20.053], [5.741, 4.305, 16.347], [-0.158, -0.02, 17.766], [4.231, 5.931, 20.087]]}, "run_times": ["melt and quench of 2 cells with the learned potential PET-MAD, 64 runs (168 atoms): 2,604 to 7,128 s each on 4 vCPUs (AMD EPYC, Intel Xeon).", "r²SCAN relaxation, 127 runs (168 atoms): 114 to 1,436 s each on 16 vCPUs (AMD EPYC, Intel Xeon).", "HSE06 single point, 4 runs (168 atoms): 409 to 771 s each on 16 vCPUs (AMD EPYC, Intel Xeon)."]}